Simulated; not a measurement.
{"formula": "EuGdH4", "space_group": "P4/mmm", "property": "optical response and colour of a metal", "method": {"name": "r²SCAN", "program": "dft", "known_error": "In our tests on 21 metals, its reflectance near 633 nm missed the measured one by 4 percentage points in the median, but by 19 to 28 in copper, TiN and AuAl₂, and in an earlier test by 38 in VN."}, "notes": ["The spectrum is that of independent particles, without local fields or spin–orbit coupling. The free electrons' damping isn't calculated, but taken as 0.1 eV. The transitions between bands are smeared by 0.1 eV, and their lifetimes, which would smooth peaks and dips, are left out.", "A reflectance is a flat surface's at normal incidence, and the colour is that of its mirror reflection in daylight. They and ε are means over polarisations. The film is free-standing and has that mean ε, and the sunlight is AM1.5G. The sphere is far smaller than the wavelength, and a value for a range is a mean over photon energy. The dip is the lowest clear local minimum from 390 to 750 nm, and its place is only rough.", "The lowest plasmon is taken as the first energy at which ε₁ rises through zero with an ε₂ under 2, or under 5 if that zero is sharp. The strongest peak of energy loss can lie far higher. Over 8 eV ε₁ often grazes zero, so the plasmon can be many eV wide, and another zero could have counted. Its energy hasn't been tested against measurement.", "The remaining notes are on the crystal's structure and ground state.", "r²SCAN puts Eu's filled 4f levels too high, which narrows the gap of a compound of divalent Eu or closes it, and its volume can be 5% too small.", "r²SCAN can choose the wrong magnetic order in a metal."], "structure": {"cell": {"a": 3.827, "c": 5.48}, "sites": [["Eu", "1a", 0, 0, 0], ["Gd", "1d", 0.5, 0.5, 0.5], ["H", "4i", 0, 0.5, 0.2672]], "relaxed_in": "r²SCAN", "starting_structure": "a calculated one, made by putting other elements into a structure from the Materials Project or the Crystallography Open Database and relaxing it with the learned potential PET-OMat"}, "values": {"unscreened_plasma_energy_of_free_electrons_eV": 3.02, "polarisation_of_plasmon_and_onset": "none, as they are those of the mean ε", "lowest_plasmon_eV": 14.32, "interband_onset_eV": null, "reflectance_percent": {"450 nm": 14, "550 nm": 15, "633 nm": 17, "650 nm": 18}, "permittivity_at_633_nm": {"ε1": 1.5, "ε2": 3.0}, "dip_in_reflectance": {"wavelength_nm": 430, "reflectance_percent": 13}, "interband_ε2": {"0.5 eV": 9.4, "0.75 eV": 24, "1 eV": 7.1, "1.25 eV": 2.8, "1.5 eV": 2.5, "2 eV": 2.8, "3 eV": 2.3, "5 eV": 3.8}, "colour_CIELAB": {"L*": 46, "a*": 0, "b*": 2, "C*": 2}, "sunlight_absorbed_by_an_opaque_piece_percent": 66, "daylight_through_a_10_nm_film_percent": 73, "width_of_hyperbolic_range_eV": 0.0, "absorption_of_a_small_sphere_in_water_um2_per_um3": {"400 to 700 nm": 17, "700 to 1350 nm": 23}, "mean_interband_ε2_from_800_to_2500_nm": 9.4}, "ground_state": {"method": "r²SCAN", "program": "dft", "energy_above_hull_meV_per_atom": 18, "magnetic_order": "ferromagnetic"}, "notes_on_the_results": {"notes": ["The free electrons' plasma energy is 3.02 eV (3.0 across c and 3.1 along c). The mean ε₁ first rises through zero at 1.51 eV, but with an ε₂ of 2.8 that is too damped to count as a plasmon. With such a loss a zero counts only if its width is under a fifth of its energy, and this one's width is 0.53 eV. The lowest zero that is sharp, or has little loss, is the plasmon at 14.32 eV.", "Up to 8 eV, the mean ε₂ of the transitions between bands has local peaks of 24 at 0.7 eV, 3.3 at 1.8 eV and 4.5 at 5.8 eV. It is already over 1 at 0.3 eV, the lowest energy that is looked at, so no onset is given. A clear window, in which it stays under 1 just above the plasmon, is looked for only where the plasmon lies under 5 eV.", "At 633 nm, depending on the polarisation, it reflects 15% across c and 20% along c, a contrast of 5 points.", "Between 0.5 and 5 eV, a small sphere of it in water absorbs with its most prominent peak at 1.32 eV, where its cross-section for each volume is 52 μm² per μm³ and ε is −3.5 + 2.4i for the polarisation that absorbs most. The sphere's plasmon needs ε₁ near −3.5 and a small ε₂.", "These are the figures of the magnetic order that is given, and can change much with that order. The plasma energy and colour can be far off if the moments are false. r²SCAN misplaces the f levels of Eu and Gd, so the transitions from or to them are unreliable."]}, "run_times": {"this_property": ["r²SCAN single point with independent-particle optics (6 atoms, 2,048 k-points, 78 bands, k·p interpolation between the k-points, spin-polarised): 85 s on 4 vCPUs (AMD EPYC)."]}}